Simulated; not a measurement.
{"formula": "SrMnCuAs2", "space_group": "I-4m2", "property": "magnetic moments under pressure", "method": {"name": "r²SCAN, from cells of slightly less and more volume with the shape and atoms relaxed, at 0 K", "program": "dft", "known_error": "In our tests of r²SCAN on three strongly magnetic metals, the net moment's fall with pressure was within 12% of the measured one in two of them, but three times too small in YFe₂, and in 29 crystals whose d ln m/d ln V was 1 or more, another meta-GGA found no magnetic order in half, and typically differed by a factor of two in the rest."}, "notes": ["The remaining notes are on the crystal's structure and ground state.", "r²SCAN can give a metal moments that are too large, or that the real one lacks, and can choose the wrong order."], "values": {"log_moment_slope_with_log_volume": 0.28, "hydrostatic_bulk_modulus_GPa": 58.3}, "structure": {"cell": {"a": 4.058, "c": 12.503}, "sites": [["Sr", "2a", 0, 0, 0], ["Mn", "2c", 0, 0.5, 0.25], ["Cu", "2d", 0, 0.5, 0.75], ["As", "4e", 0, 0, 0.365]], "relaxed_in": "r²SCAN", "starting_structure": "a calculated one from the Alexandria database"}, "ground_state": {"method": "r²SCAN", "program": "dft", "energy_above_hull_meV_per_atom": 13, "magnetic_order": "ferromagnetic"}, "notes_on_the_results": {"notes": ["With 2% less and more volume (steps of 0.02 in ln V), and the shape and atoms relaxed, in the same magnetic order, the pressure changes by +1.22 and −1.12 GPa, which is a bulk modulus of 58.3 GPa. Each 1% of volume changes a by 0.24% and c by 0.52%.", "The integral of the spin density's size, which is 0.92 μB per atom, changes by −0.54% when squeezed and by +0.56% when stretched, so d ln m/d ln V is 0.28. The net moment doesn't change."]}, "run_times": {"this_property": ["r²SCAN relaxation in a fixed cell, 5 runs (5 atoms, 864 k-points, spin-polarised): from 12 s (1 step) to 18 s (3 steps) on 16 vCPUs (AMD EPYC), summing to 74 s."]}}